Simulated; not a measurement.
{"formula": "TlTaS3", "space_group": "Pnma", "property": "the band gap in LAK, TASK, mTASK or HLE17, semilocal stand-ins for a hybrid", "method": {"name": "a meta-GGA made for gaps, starting from the crystal as relaxed in r²SCAN", "program": "VASP 6.6.1", "settings": {"functional": "HLE17"}, "run_in": "HLE17", "in_general": "Each meta-GGA is self-consistent on the ground state's structure and magnetic order, without spin–orbit coupling. Against measured gaps, our mean signed errors for s–p semiconductors and for insulators over 4.5 eV were: TASK +0.1 and −0.5 eV, mTASK +0.4 and +0.5, LAK −0.2 and −2.4, HLE17 −0.3 and −1.7, and r²SCAN −0.6 and −2.5. All were low for oxides with empty d shells, and TASK averaged −0.7 in oxides and fluorides. VASP gives the levels, and our own scripts find the band edges. Any check in GPAW calls Libxc through a wrapper of our own for LAK and HLE17, and makes some of its PAW files afresh.", "caveats": ["HLE17's authors scaled its exchange and correlation empirically, partly to match semiconductors' measured band gaps, and this crystal may have been among those used."]}, "values": {"band_gap_in_HLE17_in_eV": 0.78, "excess_of_the_least_direct_gap_over_the_band_gap_in_HLE17_in_eV": 0.01}, "structure": {"cell": {"a": 9.34, "b": 3.519, "c": 14.456}, "sites": [["Tl", "4c", 0.0253, 0.25, 0.1726], ["Ta", "4c", 0.3389, 0.25, 0.9305], ["S", "4c", 0.2461, 0.25, 0.7875], ["S", "4c", 0.3082, 0.25, 0.5], ["S", "4c", 0.479, 0.25, 0.0982]], "relaxed_in": "r²SCAN", "starting_structure": "a measured one from the Crystallography Open Database"}, "notes_on_the_results": {"notes": ["Band gap in HLE17, by VASP, on the structure that r²SCAN gave: 0.78 eV, indirect, from a point near k = (0.08, 0, 0) to a point near k = (0.25, 0, 0). At their nearest, the two edges' k-points lie 0.11 Å⁻¹ apart. The least direct gap is 0.80 eV, at a point near k = (0.17, 0, 0). Here k is in the reciprocal axes of the conventional cell.", "Band gap in r²SCAN itself, by our DFT code in the ground state: 0.72 eV, indirect, from a point near k = (0.08, 0, 0) to a point near k = (0.25, 0, 0)."]}, "run_times": {"this_calculation": ["VASP, HLE17 ground state and band-edge search (20 atoms, 48 k-points): 19 min on 16 vCPUs (AMD EPYC)."]}}